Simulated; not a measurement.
{"formula": "Hf5Co4Cu", "space_group": "P4/mmm", "property": "relaxed structure and formation energy", "method": {"name": "r²SCAN", "program": "dft", "known_error": "On magnetic metals in our tests, it missed measured formation enthalpies by 0.08 eV per atom and volumes by 2% on average. Its competing phases and elements may have used any of our builds. Put on one zero, their energies agreed within 0.13 meV per atom in nine of ten, but about one magnetic run in fifty ended in another state."}, "notes": ["A learned potential took the relaxation's first steps, and DFT finished it. No distortion of lower symmetry was looked for, except any that an order of spins or orbitals brings, so the crystal may be unstable against one.", "The values with spin–orbit coupling rest on a further run, with no atom moved and the spins started along c. All the others leave it out.", "The hull is built from a list of measured and predicted phases of these elements, in the same method. Most of those were relaxed by a learned potential and then loosely by DFT, which in a few left the potential's cell as it was.", "In our tests the cohesive energies of 22 transition metals missed by 0.4 eV per atom on average, and a compound carries its elements' errors in proportion.", "The states at the Fermi level are averaged over about 0.1 eV.", "A label such as Hf1 counts that element's sites, in the structure's order.", "The formation energy is relative to hcp Hf, ferromagnetic fcc Co (lower in r²SCAN than its usual form) and fcc Cu.", "Our list of phases has no other structure of this formula, so none was compared.", "r²SCAN puts the magnetic metals Cr, Fe and Co too low in energy beside many of their compounds, so one that has been made can seem unstable, most of all where that element is among its competing phases. In our tests, the formation energies of CoSb, Co₂P, Zr₂Co, HfCo₂, FeGe, FeSi and Cr₃Si lay about 0.1 to 0.2 eV per atom above measured ones, but those of Pt's alloys with Cr or Fe (CrPt₃, FePt, FePt₃ and Fe₃Pt) lay about as far below.", "r²SCAN can give a metal moments that are too large, or that the real one lacks, and can choose the wrong order."], "values": {"formation_energy_eV_per_atom": -0.346, "energy_above_hull_meV_per_atom": 19, "cohesive_energy_eV_per_atom": 5.81, "band_gap_eV": 0.0, "states_at_fermi_level_per_eV_per_atom": 0.43, "unenhanced_sommerfeld_coefficient_mJ_per_K2_per_mol_of_atoms": 1.01, "density_g_per_cm3": 12.3, "volume_Å3_per_atom": 16.09, "magnetic_order": "ferromagnetic", "kind_of_order_is_decided_in_this_method": true, "net_moment_μB_per_formula_unit": 3.4, "formation_energy_with_spin_orbit_eV_per_atom": -0.355, "band_gap_with_spin_orbit_eV": 0.0, "states_at_fermi_level_with_spin_orbit_per_eV_per_atom": 0.43, "dimensions_of_bonding": 3, "is_polar": false, "nearest_neighbours_Å": {"Hf–Co": 2.74, "Hf–Cu": 2.79}, "neighbours": {"Hf1": "8 Co at 2.75 Å and 6 Hf (2 at 3.16 and 4 at 3.18 Å)", "Hf2": "8 Co (4 at 2.74 and 4 at 2.76 Å) and 6 Hf (2 at 3.16 and 4 at 3.18 Å)", "Hf3": "4 Co at 2.74 Å, 4 Cu at 2.79 Å and 6 Hf (1 at 3.16, 4 at 3.18 and 1 at 3.30 Å)", "Co1": "8 Hf (4 at 2.74 and 4 at 2.75 Å) and 6 Co (1 at 3.17 and 5 at 3.18 Å)", "Co2": "8 Hf (4 at 2.74 and 4 at 2.76 Å), 5 Co at 3.18 Å and 1 Cu at 3.21 Å", "Cu": "8 Hf at 2.79 Å, 4 Cu at 3.18 Å and 2 Co at 3.21 Å"}, "lowest_mixture_of_other_formulas": [{"formula": "HfCo", "space_group": "Pm-3m", "share_of_atoms": 0.8, "formation_energy_eV_per_atom": -0.412, "structure_is_from": "the Materials Project"}, {"formula": "Hf7Cu10", "space_group": "Cmce", "share_of_atoms": 0.131, "formation_energy_eV_per_atom": -0.19, "structure_is_from": "the Materials Project"}, {"formula": "Hf2Cu", "space_group": "I4/mmm", "share_of_atoms": 0.069, "formation_energy_eV_per_atom": -0.153, "structure_is_from": "the Materials Project"}], "energy_above_that_mixture_meV_per_atom": 19}, "structure": {"cell": {"a": 3.176, "c": 15.952}, "sites": [["Hf", "1a", 0, 0, 0], ["Hf", "2g", 0, 0, 0.1982], ["Hf", "2g", 0, 0, 0.3966], ["Co", "2h", 0.5, 0.5, 0.0993], ["Co", "2h", 0.5, 0.5, 0.2985], ["Cu", "1d", 0.5, 0.5, 0.5]], "relaxed_in": "r²SCAN", "before_relaxation": {"source": "a calculated one from the Alexandria database", "space_group": "P4/mmm", "cell": {"a": 3.171, "c": 15.903}, "sites": [["Hf", "1a", 0, 0, 0], ["Hf", "2g", 0, 0, 0.1977], ["Hf", "2g", 0, 0, 0.3936], ["Co", "2h", 0.5, 0.5, 0.0993], ["Co", "2h", 0.5, 0.5, 0.2963], ["Cu", "1d", 0.5, 0.5, 0.5]]}}, "run_times": {"relaxation_and_ground_state": ["The learned potential PET-OMat, first guess at the structure, which DFT may not use (10 atoms): 11 s on 4 vCPUs (AMD EPYC).", "r²SCAN single point, 8 runs (10 atoms): from 14 s (50 k-points, spin-polarised) to 68 s (512 k-points, spin-polarised) on 4 vCPUs (Intel Xeon), summing to 4.0 min.", "r²SCAN single point, 24 runs (spin-polarised): from 11 s (20 atoms, 144 k-points, light settings) to 3.1 min (40 atoms, 144 k-points) on 16 vCPUs, summing to 14 min.", "r²SCAN relaxation, 5 runs (spin-polarised): from 32 s (10 atoms, 288 k-points, 5 steps) to 8.3 min (40 atoms, 72 k-points, 6 steps) on 16 vCPUs, summing to 15 min.", "r²SCAN single point with band energies (10 atoms, 512 k-points, bands at 162 k-points, spin-polarised): 36 s on 16 vCPUs (Intel Xeon).", "r²SCAN single point with density of states (10 atoms, 162 k-points, 1,296-point k-mesh for the density of states, spin-polarised): 21 s on 16 vCPUs (Intel Xeon).", "r²SCAN+SOC single point with density of states (10 atoms, 162 k-points, 1,296-point k-mesh for the density of states): 70 s on 16 vCPUs (Intel Xeon).", "Together these used 8.4 vCPU-hours."]}}